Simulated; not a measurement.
{"formula": "FePt6In", "space_group": "P4/mmm", "property": "magnetic moments under pressure", "method": {"name": "r²SCAN, from cells of slightly less and more volume with the shape and atoms relaxed, at 0 K", "program": "dft", "known_error": "In our tests of r²SCAN on three strongly magnetic metals, the net moment's fall with pressure was within 12% of the measured one in two of them, but three times too small in YFe₂, and in 29 crystals whose d ln m/d ln V was 1 or more, another meta-GGA found no magnetic order in half, and typically differed by a factor of two in the rest."}, "notes": ["The values leave out spin–orbit coupling.", "The remaining notes are on the crystal's structure and ground state.", "r²SCAN can give a metal moments that are too large, or that the real one lacks, and can choose the wrong order."], "caution": "The crystal's structure or ground state is in some doubt; see the notes after the results.", "structure": {"cell": {"a": 3.945, "c": 7.928}, "sites": [["Fe", "1a", 0, 0, 0], ["Pt", "1c", 0.5, 0.5, 0], ["Pt", "1d", 0.5, 0.5, 0.5], ["Pt", "4i", 0, 0.5, 0.2385], ["In", "1b", 0, 0, 0.5]], "relaxed_in": "r²SCAN", "starting_structure": "a calculated one from the Alexandria database"}, "values": {"log_moment_slope_with_log_volume": 0.26, "hydrostatic_bulk_modulus_GPa": 232}, "ground_state": {"method": "r²SCAN", "program": "dft", "energy_above_hull_meV_per_atom": 0, "magnetic_order": "antiferromagnetic", "kind_of_order_is_decided_in_this_method": false}, "notes_on_the_results": {"notes": ["With 2% less and more volume (steps of 0.02 in ln V), and the shape and atoms relaxed, in the same magnetic order, the pressure changes by +4.88 and −4.39 GPa, which is a bulk modulus of 232 GPa. Each 1% of volume changes a by 0.33% and c by 0.35%.", "The integral of the spin density's size, which is 0.53 μB per atom, changes by −0.53% when squeezed and by +0.51% when stretched, so d ln m/d ln V is 0.26.", "The remaining notes are on the crystal's structure and ground state.", "The magnetic order is undecided, since the lowest states are too close to rank with confidence."]}, "run_times": {"this_property": ["r²SCAN relaxation in a fixed cell, 6 runs (16 atoms, 400 k-points, spin-polarised): from 36 s (1 step) to 96 s (3 steps) on 16 vCPUs, summing to 6.4 min."]}}